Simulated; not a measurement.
{"formula": "Ag8AuZn2", "space_group": "C2/m", "property": "relaxed structure and formation energy", "method": {"name": "r²SCAN", "program": "dft", "known_error": "On alloys and other crystals with few anions or none in our tests, it missed measured formation enthalpies by 0.05 eV per atom and volumes by 1.5% on average. Its competing phases and elements may have used any of our builds. Put on one zero, their energies agreed within 0.13 meV per atom in nine of ten, but about one magnetic run in fifty ended in another state."}, "notes": ["A learned potential took the relaxation's first steps, and DFT finished it. No distortion of lower symmetry was looked for, except any that an order of spins or orbitals brings, so the crystal may be unstable against one.", "The values with spin–orbit coupling rest on a further run, with no atom moved. All the others leave it out.", "The hull is built from a list of measured and predicted phases of these elements, in the same method. Most of those were relaxed by a learned potential and then loosely by DFT, which in a few left the potential's cell as it was.", "In our tests the cohesive energies of 22 transition metals missed by 0.4 eV per atom on average, and a compound carries its elements' errors in proportion.", "The states at the Fermi level are averaged over about 0.1 eV.", "A label such as Ag1 counts that element's sites, in the structure's order.", "The formation energy is relative to fcc Ag, fcc Au and hcp Zn.", "Our list of phases has no other structure of this formula, so none was compared."], "structure": {"cell": {"a": 14.647, "b": 4.031, "c": 6.474, "beta": 105.76}, "sites": [["Ag", "4i", 0.0906, 0, 0.4492], ["Ag", "4i", 0.1832, 0, 0.9099], ["Ag", "4i", 0.2716, 0, 0.3655], ["Ag", "4i", 0.4539, 0, 0.269], ["Au", "2a", 0, 0, 0], ["Zn", "4i", 0.3642, 0, 0.8208]], "relaxed_in": "r²SCAN", "before_relaxation": {"source": "a calculated one from the Alexandria database", "space_group": "C2/m", "cell": {"a": 14.858, "b": 4.045, "c": 6.619, "beta": 106.85}, "sites": [["Ag", "4i", 0.0906, 0, 0.4498], ["Ag", "4i", 0.1829, 0, 0.9097], ["Ag", "4i", 0.2707, 0, 0.3643], ["Ag", "4i", 0.4536, 0, 0.2689], ["Au", "2a", 0, 0, 0], ["Zn", "4i", 0.364, 0, 0.8207]]}}, "values": {"formation_energy_eV_per_atom": -0.037, "energy_above_hull_meV_per_atom": 21, "cohesive_energy_eV_per_atom": 2.7, "band_gap_eV": 0.0, "states_at_fermi_level_per_eV_per_atom": 0.25, "unenhanced_sommerfeld_coefficient_mJ_per_K2_per_mol_of_atoms": 0.58, "density_g_per_cm3": 10.75, "volume_Å3_per_atom": 16.72, "magnetic_order": "none", "formation_energy_with_spin_orbit_eV_per_atom": -0.038, "band_gap_with_spin_orbit_eV": 0.0, "states_at_fermi_level_with_spin_orbit_per_eV_per_atom": 0.25, "dimensions_of_bonding": 3, "is_polar": false, "nearest_neighbours_Å": {"Ag–Ag": 2.83, "Ag–Zn": 2.84, "Au–Zn": 2.85}, "neighbours": {"Ag1": "9 Ag at 2.85 to 2.92 Å, 1 Au at 2.85 Å and 2 Zn at 2.86 Å [cuboctahedron]", "Ag2": "8 Ag at 2.83 to 2.92 Å, 3 Zn (1 at 2.86 and 2 at 2.87 Å) and 1 Au at 2.90 Å [cuboctahedron]", "Ag3": "9 Ag at 2.85 to 2.90 Å and 3 Zn (2 at 2.86 and 1 at 2.89 Å) [cuboctahedron]", "Ag4": "2 Zn at 2.84 and 2.88 Å, 8 Ag at 2.86 to 2.93 Å and 2 Au at 2.86 Å [cuboctahedron]", "Au": "4 Zn at 2.85 Å and 8 Ag (2 at 2.85, 4 at 2.86 and 2 at 2.90 Å) [cuboctahedron]", "Zn": "10 Ag at 2.84 to 2.89 Å and 2 Au at 2.85 Å [cuboctahedron]"}, "lowest_mixture_of_other_formulas": [{"formula": "Ag", "share_of_atoms": 0.636}, {"formula": "AgAuZn2", "space_group": "Fm-3m", "share_of_atoms": 0.364, "formation_energy_eV_per_atom": -0.158, "structure_is_from": "the Materials Project"}], "energy_above_that_mixture_meV_per_atom": 21}, "notes_on_the_results": {"notes": ["The relaxed crystal is itself among the listed phases, one from Alexandria.", "No lower state came from starting with parallel spins."]}, "run_times": {"relaxation_and_ground_state": ["The learned potential PET-MAD, first guess at the structure, which DFT may not use (11 atoms): 9 s on 4 vCPUs (Intel Xeon).", "r²SCAN single point, 2 runs (11 atoms): 16 s (200 k-points, light settings) and 19 s (60 k-points, spin-polarised) on 4 vCPUs (AMD EPYC).", "r²SCAN single point, 3 runs (11 atoms): from 11 s (200 k-points, spin-polarised, light settings) to 16 s (540 k-points) on 16 vCPUs (AMD EPYC), summing to 39 s.", "r²SCAN relaxation, 2 runs (11 atoms, 5 steps): 17 s (225 k-points) and 29 s (540 k-points) on 16 vCPUs (AMD EPYC).", "r²SCAN single point with band energies (11 atoms, 240 k-points, bands at 366 k-points): 19 s on 16 vCPUs (AMD EPYC).", "r²SCAN single point with density of states (11 atoms, 135 k-points, 1,080-point k-mesh for the density of states): 12 s on 16 vCPUs (AMD EPYC).", "r²SCAN+SOC single point with density of states (11 atoms, 135 k-points, 1,080-point k-mesh for the density of states): 56 s on 16 vCPUs (AMD EPYC).", "Together these used 49 vCPU-minutes."]}}